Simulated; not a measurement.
{"material": "amorphous SiO₂/largely crystalline HfO₂ with an oxide layer of 75% Ce and 25% Sc", "family": "dipole layers between amorphous silica and largely crystalline hafnia", "design": {"dopant": "Ce", "codopant": "Sc", "share": 25}, "added_cations_1e14_per_cm2": {"Ce": 5.44, "Sc": 1.81}, "method": "Learned potentials made this structure. NEP89 quenched the two films, and PET-MAD relaxed them, and then, with every mass set to 25 u, melted the middle of the stack at 5000 K, held it at 3200 K for 4.5 ps, cooled it to 1400 K in 9 ps and then to 100 K, and relaxed it. r²SCAN at 500 eV (PAW, Γ point, dipole correction) then relaxed it for up to 12 steps, towards 0.12 eV/Å. Atoms tagged 0 stayed where the potentials put them, and those tagged 2 moved as one body. The undoped stacks' and crystalline oxides' values were calculated beforehand in the DFT code, with the same PAW files. A threshold shift is the vacuum step of a blank, which is the same stack with a layer of HfO₂, less this stack's.", "check_against_measurements": "This method missed its check: for six elements, differences between mean shifts were 0.32 V off, where 0.25 was allowed and predicting no change gives 0.44. That supports a large change's direction, and not its size. The other quantities are unchecked. No measured shift was compared for Ce. Measured with Sc alone, in other stacks: −0.05 V for a whole film of its oxide, with fixed charge taken out (Adachi et al., ECS Transactions 11(4), 157, 2007).", "limits": "There is no silicon channel, gate metal or fixed charge, and the layer was put at the interface by hand. The potentials have no explicit long-range electrostatics. PET-MAD's energies favour large dipoles more than r²SCAN's do, so it probably exaggerates differences between layers. The slab's free faces can set its gap. The melt's height is fixed by an assumed volume for each oxide, which the added thickness mostly repeats.", "note": "This is one small glass. Its step scatters from glass to glass by 0.6 to 1.2 V, depending on the layer, so only the mean of many is a prediction. A state's shares are as the DFT code divides it among the atoms, and another division would give other shares.", "zero_of_the_shifts": "The blank only adds HfO₂ to HfO₂, which should shift nothing, yet its vacuum step lies 0.26 ± 0.05 V from that of the stack with no layer, for an unknown cause. So the zero of these shifts is unsure by about that much, and those from the blank were mostly more negative than the measured ones.", "threshold_shift_of_all_cells_V": {"mean": -0.376, "standard_error": 0.057, "cells": 125, "mean_from_the_stack_with_no_layer": -0.111}, "r2SCAN": {"vacuum_step_hafnia_less_silica_eV": -0.971, "slab_gap_eV": 1.169, "highest_filled_state_shares": {"O": 0.96, "Si": 0.0, "Hf": 0.04, "Ce": 0.0, "Sc": 0.0}, "lowest_empty_state_shares": {"O": 0.03, "Si": 0.0, "Hf": 0.0, "Ce": 0.96, "Sc": 0.0}, "threshold_shift_V": -0.056, "largest_force_left_eV_per_angstrom": 0.071, "dopants": {"Ce": {"effective_coordination_number": 4.85, "oxygen_bond_angstrom": 2.226, "share_of_its_oxygens_on_Si": 0.43, "share_of_its_oxygens_on_Hf": 0.52}, "Sc": {"effective_coordination_number": 5.36, "oxygen_bond_angstrom": 2.11, "share_of_its_oxygens_on_Si": 0.42, "share_of_its_oxygens_on_Hf": 0.58}}, "Si_O_Si_bridges": 40, "oxygens_on_one_Si": 16, "O_O_bonds": 0}, "structure_from_the_learned_potentials": {"cell_angstrom": [10.5, 10.5, 29.0], "elements": "O Si O Si O O O O O O Si O Si O O O O Si O Si O O O Si O O Si O O O O Si Si Si O O Si O Si O O O O O O O Si Si Si O Si O Si Si O Si O O O O Si O Si Si O O O O O O Si O O Hf O O O O O O O Hf O O Hf O O Hf Hf Hf Hf O O O O O Hf O O O O O Hf O Hf Hf Hf O Hf O Hf Hf O O O Hf O Hf Hf O O O O Hf O O O O O O Hf O O Hf O O Hf O O Hf Hf O O O Ce O O O Sc Ce O O Ce O Ce O O O O O O Ce Ce Sc O O O", "tags": "10001100010110110101101110011001111100011100111000100111100001000000010011211212221112221112221121211221212112211211211221221222211222112112221111111111111111111111111", "positions_angstrom": [[1.066, 3.207, 10.289], [8.499, 0.38, 6.431], [6.005, 5.307, 8.023], [9.253, 5.872, 6.966], [7.301, 4.809, 12.992], [6.601, 3.489, 10.18], [2.183, 1.842, 8.211], [8.112, 10.235, 7.874], [0.698, 2.908, 6.291], [6.101, 9.437, 9.754], [9.8, 2.844, 7.138], [10.407, 5.804, 10.234], [0.952, 1.868, 9.324], [5.594, 0.103, 7.404], [2.444, 5.436, 10.704], [9.343, 3.429, 14.077], [1.512, 9.627, 7.88], [5.708, 9.87, 11.322], [10.091, 1.973, 8.475], [9.334, 7.03, 9.874], [4.232, 4.125, 9.471], [7.318, 10.379, 5.419], [7.172, 1.231, 9.391], [3.838, 4.628, 10.944], [6.173, 0.923, 11.649], [7.854, 5.862, 6.133], [1.434, 7.113, 6.116], [6.241, 8.687, 12.242], [2.913, 8.26, 9.793], [1.994, 0.681, 5.851], [9.397, 4.352, 7.504], [0.181, 9.691, 11.124], [7.94, 3.35, 13.216], [0.975, 4.793, 10.874], [9.836, 6.962, 15.298], [4.06, 10.042, 11.339], [5.011, 2.874, 6.216], [5.503, 6.865, 5.915], [4.252, 7.87, 5.923], [8.028, 6.83, 10.76], [9.889, 10.079, 12.476], [0.759, 0.615, 10.375], [9.069, 6.907, 8.229], [4.816, 9.271, 5.207], [10.026, 8.536, 10.169], [5.016, 5.479, 11.619], [9.825, 2.855, 15.561], [2.5, 8.381, 8.272], [2.096, 2.129, 6.607], [8.59, 2.023, 6.408], [3.06, 8.752, 11.329], [5.71, 4.23, 5.635], [5.738, 3.947, 8.899], [9.651, 6.754, 16.876], [0.791, 4.487, 12.466], [7.051, 2.01, 10.782], [0.11, 1.473, 15.289], [1.685, 7.072, 7.736], [0.053, 6.23, 5.998], [9.991, 10.393, 6.125], [1.025, 9.971, 6.35], [8.218, 2.502, 11.822], [6.66, 10.376, 8.586], [6.28, 5.552, 6.422], [3.852, 8.416, 7.39], [5.303, 1.534, 5.334], [3.381, 3.003, 6.182], [5.571, 2.79, 7.76], [1.128, 8.597, 5.522], [8.464, 2.83, 16.462], [5.718, 0.02, 5.781], [2.946, 6.941, 5.431], [4.479, 2.776, 19.607], [6.195, 1.486, 19.665], [6.296, 9.342, 21.973], [6.097, 5.155, 18.31], [1.01, 5.374, 20.085], [6.293, 4.096, 21.974], [7.918, 10.167, 16.288], [8.046, 3.769, 23.785], [8.046, 9.021, 23.786], [4.544, 5.21, 22.268], [3.17, 8.252, 18.601], [1.124, 0.219, 20.145], [7.876, 3.994, 18.237], [9.794, 9.344, 21.969], [1.052, 1.327, 23.733], [8.044, 10.458, 22.259], [1.19, 4.15, 18.234], [2.845, 1.469, 19.638], [8.004, 9.502, 18.396], [9.798, 1.369, 21.778], [4.546, 1.327, 23.732], [2.792, 4.097, 21.975], [1.157, 9.654, 16.292], [7.896, 0.139, 20.123], [4.546, 10.457, 22.26], [4.53, 0.223, 20.156], [1.043, 3.767, 23.793], [0.898, 7.958, 19.821], [0.42, 6.107, 17.723], [6.295, 6.62, 21.783], [2.794, 7.873, 23.364], [8.103, 5.377, 20.059], [2.794, 2.62, 23.36], [3.768, 7.426, 14.345], [9.795, 2.623, 23.361], [3.072, 5.539, 14.611], [9.841, 1.718, 19.699], [1.04, 9.02, 23.787], [1.045, 5.208, 22.267], [9.82, 6.772, 19.632], [8.162, 7.941, 19.813], [2.797, 1.374, 21.772], [6.3, 2.665, 17.856], [2.687, 6.686, 19.654], [4.541, 3.767, 23.788], [6.435, 6.663, 19.618], [4.529, 9.363, 17.642], [9.798, 4.092, 21.974], [8.038, 1.33, 23.73], [9.767, 0.234, 18.362], [1.051, 6.58, 23.736], [1.044, 10.46, 22.259], [9.588, 8.163, 17.741], [2.799, 6.623, 21.78], [2.793, 9.348, 21.978], [9.794, 6.619, 21.783], [8.047, 6.579, 23.738], [1.221, 2.702, 19.753], [4.533, 3.94, 17.877], [6.293, 1.37, 21.774], [4.546, 9.017, 23.786], [6.296, 7.871, 23.365], [5.484, 6.38, 14.077], [2.983, 5.268, 18.196], [9.795, 7.876, 23.362], [4.551, 6.018, 20.204], [9.823, 3.472, 18.519], [6.293, 2.622, 23.358], [8.047, 5.209, 22.265], [4.545, 6.577, 23.742], [2.048, 0.316, 13.883], [2.676, 2.769, 17.638], [1.812, 2.13, 12.73], [7.929, 2.633, 19.806], [6.102, 8.184, 18.328], [1.632, 7.633, 14.25], [1.023, 9.479, 18.468], [6.689, 1.276, 16.031], [3.634, 7.728, 12.388], [4.567, 0.599, 16.134], [4.989, 4.291, 13.927], [6.241, 0.16, 18.114], [0.264, 9.455, 14.492], [2.596, 2.84, 14.403], [0.438, 3.962, 16.105], [1.552, 9.102, 11.765], [3.594, 3.387, 12.008], [8.449, 5.836, 17.408], [4.904, 3.718, 15.915], [2.483, 1.161, 15.969], [0.956, 5.57, 14.441], [6.585, 6.661, 12.148], [6.772, 2.561, 14.066], [4.206, 8.486, 15.93], [2.776, 0.18, 18.053]]}, "structure_after_r2SCAN": {"cell_angstrom": [10.5, 10.5, 29.0], "elements": "O Si O Si O O O O O O Si O Si O O O O Si O Si O O O Si O O Si O O O O Si Si Si O O Si O Si O O O O O O O Si Si Si O Si O Si Si O Si O O O O Si O Si Si O O O O O O Si O O Hf O O O O O O O Hf O O Hf O O Hf Hf Hf Hf O O O O O Hf O O O O O Hf O Hf Hf Hf O Hf O Hf Hf O O O Hf O Hf Hf O O O O Hf O O O O O O Hf O O Hf O O Hf O O Hf Hf O O O Ce O O O Sc Ce O O Ce O Ce O O O O O O Ce Ce Sc O O O", "tags": "10001100010110110101101110011001111100011100111000100111100001000000010011211212221112221112221121211221212112211211211221221222211222112112221111111111111111111111111", "positions_angstrom": [[1.046, 3.271, 10.243], [8.499, 0.38, 6.431], [6.005, 5.307, 8.023], [9.253, 5.872, 6.966], [7.296, 4.928, 12.818], [6.588, 3.509, 10.184], [2.183, 1.842, 8.211], [8.112, 10.235, 7.874], [0.698, 2.908, 6.291], [6.088, 9.464, 9.769], [9.8, 2.844, 7.138], [10.366, 5.866, 10.236], [0.956, 1.909, 9.305], [5.594, 0.103, 7.404], [2.421, 5.51, 10.595], [9.318, 3.58, 13.933], [1.512, 9.627, 7.88], [5.675, 9.934, 11.316], [10.091, 1.973, 8.475], [9.325, 7.102, 9.848], [4.218, 4.136, 9.426], [7.318, 10.379, 5.419], [7.181, 1.241, 9.377], [3.812, 4.709, 10.864], [6.135, 0.989, 11.623], [7.854, 5.862, 6.133], [1.434, 7.113, 6.116], [6.213, 8.799, 12.289], [2.909, 8.281, 9.792], [1.994, 0.681, 5.851], [9.397, 4.352, 7.504], [0.182, 9.743, 11.072], [7.918, 3.478, 13.083], [0.964, 4.866, 10.819], [9.786, 7.102, 15.112], [4.028, 10.102, 11.306], [5.011, 2.874, 6.216], [5.503, 6.865, 5.915], [4.252, 7.87, 5.923], [8.018, 6.974, 10.739], [9.84, 10.14, 12.392], [0.795, 0.674, 10.375], [9.069, 6.907, 8.229], [4.816, 9.271, 5.207], [10.047, 8.598, 10.101], [4.98, 5.579, 11.526], [9.772, 2.986, 15.409], [2.5, 8.381, 8.272], [2.096, 2.129, 6.607], [8.59, 2.023, 6.408], [3.041, 8.809, 11.31], [5.71, 4.23, 5.635], [5.738, 3.947, 8.899], [9.572, 6.915, 16.699], [0.817, 4.578, 12.413], [7.05, 2.032, 10.753], [0.032, 1.593, 15.116], [1.685, 7.072, 7.736], [0.053, 6.23, 5.998], [9.991, 10.393, 6.125], [1.025, 9.971, 6.35], [8.241, 2.535, 11.761], [6.66, 10.376, 8.586], [6.28, 5.552, 6.422], [3.852, 8.416, 7.39], [5.303, 1.534, 5.334], [3.381, 3.003, 6.182], [5.571, 2.79, 7.76], [1.128, 8.597, 5.522], [8.407, 2.979, 16.292], [5.718, 0.02, 5.781], [2.946, 6.941, 5.431], [4.425, 2.959, 19.464], [6.145, 1.66, 19.507], [6.228, 9.524, 21.799], [6.033, 5.338, 18.12], [0.941, 5.554, 19.899], [6.226, 4.278, 21.8], [7.861, 10.334, 16.122], [7.978, 3.952, 23.611], [7.978, 9.203, 23.612], [4.476, 5.392, 22.094], [3.063, 8.436, 18.434], [1.059, 0.397, 19.97], [7.816, 4.163, 18.078], [9.727, 9.526, 21.796], [0.984, 1.509, 23.559], [7.976, 10.641, 22.086], [1.118, 4.313, 18.116], [2.774, 1.659, 19.494], [7.953, 9.674, 18.222], [9.73, 1.551, 21.605], [4.478, 1.509, 23.558], [2.724, 4.279, 21.801], [1.147, 9.838, 16.15], [7.854, 0.325, 19.942], [4.478, 10.64, 22.087], [4.468, 0.388, 19.958], [0.975, 3.95, 23.619], [0.815, 8.123, 19.646], [0.356, 6.256, 17.499], [6.227, 6.802, 21.609], [2.726, 8.056, 23.19], [8.042, 5.553, 19.867], [2.726, 2.803, 23.186], [3.792, 7.515, 14.312], [9.727, 2.805, 23.187], [3.072, 5.647, 14.606], [9.769, 1.882, 19.539], [0.973, 9.203, 23.613], [0.977, 5.39, 22.093], [9.743, 6.942, 19.477], [8.11, 8.118, 19.624], [2.73, 1.556, 21.598], [6.245, 2.834, 17.71], [2.621, 6.861, 19.487], [4.473, 3.95, 23.614], [6.364, 6.833, 19.452], [4.468, 9.562, 17.542], [9.73, 4.275, 21.8], [7.97, 1.513, 23.556], [9.716, 0.407, 18.184], [0.983, 6.762, 23.562], [0.976, 10.642, 22.085], [9.522, 8.335, 17.52], [2.732, 6.806, 21.606], [2.726, 9.53, 21.804], [9.727, 6.801, 21.609], [7.979, 6.761, 23.564], [1.144, 2.887, 19.634], [4.472, 4.113, 17.76], [6.225, 1.552, 21.6], [4.478, 9.199, 23.612], [6.228, 8.053, 23.191], [5.493, 6.456, 14.005], [2.91, 5.442, 18.026], [9.727, 8.058, 23.188], [4.482, 6.174, 20.014], [9.758, 3.622, 18.341], [6.225, 2.804, 23.184], [7.979, 5.391, 22.091], [4.477, 6.759, 23.568], [1.971, 0.49, 13.747], [2.608, 2.93, 17.537], [1.742, 2.263, 12.641], [7.867, 2.821, 19.655], [6.016, 8.37, 18.215], [1.65, 7.745, 14.242], [0.983, 9.642, 18.328], [6.613, 1.434, 15.892], [3.622, 7.78, 12.357], [4.485, 0.728, 15.995], [4.958, 4.376, 13.829], [6.2, 0.334, 17.946], [0.208, 9.594, 14.412], [2.545, 2.991, 14.295], [0.41, 4.056, 15.958], [1.526, 9.143, 11.749], [3.552, 3.483, 11.933], [8.365, 5.999, 17.206], [4.815, 3.738, 15.797], [2.444, 1.371, 15.873], [0.971, 5.723, 14.405], [6.547, 6.768, 12.084], [6.726, 2.724, 13.928], [4.23, 8.608, 15.852], [2.712, 0.366, 17.904]]}, "run_times": ["melt and quench of 2 cells with the learned potential PET-MAD, 64 runs (167 atoms): 2,553 to 7,236 s each on 4 vCPUs (AMD EPYC, Intel Xeon).", "r²SCAN relaxation, 128 runs (167 atoms): 514 to 8,829 s each on 16 vCPUs (AMD EPYC, Intel Xeon).", "HSE06 single point, 4 runs (167 atoms): 463 to 1,348 s each on 16 vCPUs (AMD EPYC, Intel Xeon)."]}